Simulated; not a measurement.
{"what": "Decomposition of Al(C2H5)2Cp in the gas", "formula": "AlC9H15", "abbreviations": {"Cp": "cyclopentadienyl, C5H5"}, "about": "The first step by which one uncharged molecule falls into two, in the gas, which competes with atomic layer deposition. Routes of several steps, chains of radicals, reactions between molecules and those on surfaces weren't searched, and any of them can be far faster. The molecule is a precursor, a co-reactant or a possible by-product of a cycle that deposits a conductor, and may never have been made. Formulas show which atoms are joined, and no multiple bonds.", "method": {"program": "The DFT code, in Gaussian basis sets, with all electrons and scalar relativity (X2C), but for the values that are marked as in plane waves.", "search": "The learned potential OrbMol-v2 searched each species' shapes, conformers and spins. It also ranked the breaking of every bond outside a ring, and the usual eliminations, in which an atom or group moves through a ring of up to six to another that then leaves. It sought the saddles of up to six with low products. DFT followed the loss of each ligand from a metal, and what the potential found likeliest of the rest. Retro-ene steps, those that break two bonds of a ring, and most within one alkyl group weren't searched.", "structures": "The lowest few forms of each low spin, and the saddles, were relaxed in PBE0-D3(BJ), which also gave the harmonic vibrations. That used x2c-TZVPPall on C and H, and the energies' basis on other atoms.", "energies": "Single points on those structures, each with a search for lower electronic states, in x2c-TZVPPall (quadruple zeta from K on) with added diffuse functions, and with no counterpoise correction. Open shells are unrestricted, and so is a singlet where that lowers it. Each species has the spin that is lowest in ωB97M-V, which is the main method, and a saddle has the molecule's. ωB97M(2) is a double hybrid, which can fail badly for a partly filled d shell.", "CCSD(T)": "On restricted Hartree–Fock orbitals, in x2c-TZVPPall, plus MP2's change on going to x2c-QZVPPall with added diffuse functions. Hf to Hg instead have cc-pwCVTZ-PP and cc-pwCVQZ-PP, with core potentials. The valence is correlated, with any shells just under it. It isn't extrapolated to a complete basis.", "plane_waves": "Four functionals that are used on metals' surfaces are shown for comparison, and enter no rate. They are PAW single points on the same structures and spins, with 10 Å or more between periodic images, and cutoffs centred on 510 or 570 eV. RPBE has no dispersion, and optB88-vdW is close kin to rev-vdW-DF2, so their agreement shows little.", "thermal_terms": "An ideal gas of rigid rotors with unscaled harmonic vibrations, in one conformer. The entropy of modes under about 100 cm⁻¹ is damped by Grimme's formula. All the methods share these terms, and the spin–orbit shift.", "charges_and_bond_orders": "Intrinsic charges come from the DFT code's own form of intrinsic atomic orbitals, and bond orders are Wiberg–Mayer indices in similar orbitals.", "rates": "A channel with a saddle has transition-state theory's rate, with no tunnelling. One without is a rough ceiling, as no path was calculated: the equilibrium constant, times the rate at which its products would rejoin at every collision of hard spheres 5 Å across. That ceiling and kT/h cap every channel. A barrier to rejoining, a change of spin or the need to line up can make the real rate lower by powers of ten. Each is then slowed to 100 Pa of N2 by Lindemann and Hinshelwood's formula, with strong collisions and harmonic states. They're forward rates alone, and an error of 10 kJ/mol changes one 8-fold at 300 °C. The shared entropies' error can be tenfold too, and isn't in the spread."}, "check_against_measurements": "A check on 9 measured activation energies (of β-hydride elimination from alkyls of B, Al and Ga, and of the decay of SiH4, Si2H6 and GeH4) missed its marks, as only 5 gave a saddle in PBE0. With ωB97M-V added for such saddles, 9 of the same cases give one, and ωB97M-V is off by a mean of 10 kJ/mol (6.3%), and most on Si2H6, whose saddle lies under its products. Its changes between like molecules are 83% off, and too few are clear for a verdict. On 36 measured main-group bond enthalpies (nearly all to H, halogens or alkyls, and none of them to Ga or In), ωB97M-V is off by a mean of 10 kJ/mol (3.1%), and passes the marks that were set beforehand. Against 5 measured rates of silanes' and aluminium alkyls' eliminations at high pressure, the rates were off by a mean factor of 18.1 in ωB97M-V, 19.8 in PBE0-D3(BJ) and 86.0 in r²SCAN-D4. As free-energy barriers, in ωB97M-V, 8 differences between them of over 0.2 eV (0.68 on average) were 29% off, and 100% had the right sign. So ωB97M-V missed our pass mark (tenfold, with differences under 50% off and 85% right in sign). No transition metal's rate was checked, nor the slowing at low pressure.", "searched": {"starts_of_the_molecule": 44, "channels_ranked_by_the_learned_potential": 15, "saddles_sought": 6, "saddles_that_it_found": 5}, "channels": [{"reaction": "Al(C2H5)2Cp → AlH(C2H5)Cp + C2H4", "how": "H moves from C to Al through a ring of 4 atoms, and the bond between that Al and C breaks", "products_less_the_molecule": {"enthalpy_at_298_K_kJ_per_mol": {"ωB97M-V": 119.2, "PBE0-D3(BJ)": 131.2, "r²SCAN-D4": 124.2, "ωB97M(2)": 118.9, "CCSD(T)": 114.0}, "agreement": "They agree on its sign, and span 17 kJ/mol, or 14% of ωB97M-V's.", "the_same_in_plane_waves": {"rev-vdW-DF2": 110.2, "r²SCAN+rVV10": 125.6, "optB88-vdW": 108.5, "RPBE": 87.5}, "PBE0-D3(BJ)_entropy_at_298_K_and_1_bar_J_per_mol_K": 153}, "saddle": {"notes": "It's the lowest of 32 tries with the learned potential, refined in PBE0-D3(BJ). Only the potential's own saddle, which lies close by, was followed downhill to both sides.", "over_the_molecule": {"enthalpy_at_298_K_kJ_per_mol": {"ωB97M-V": 161.7, "PBE0-D3(BJ)": 154.1, "r²SCAN-D4": 141.7, "ωB97M(2)": 164.7, "CCSD(T)": 161.6}, "agreement": "They agree on its sign, and span 23 kJ/mol, or 14% of ωB97M-V's.", "the_same_in_plane_waves": {"rev-vdW-DF2": 132.2, "r²SCAN+rVV10": 141.8, "optB88-vdW": 130.1, "RPBE": 136.9}, "PBE0-D3(BJ)_entropy_at_298_K_and_1_bar_J_per_mol_K": -12}, "in_PBE0-D3(BJ)": {"imaginary_wavenumber_cm⁻¹": 599, "breaking": [{"bond": "C–H", "length_Å": 1.752, "PBE0_order": 0.26}, {"bond": "Al–C", "length_Å": 2.18, "PBE0_order": 0.38}], "forming": [{"bond": "Al–H", "length_Å": 1.675, "PBE0_order": 0.53}], "atoms_Å": "Al 0.000 0.000 0.000; C 2.014 -0.406 -0.730; H 2.041 -1.481 -0.857; H 2.680 0.023 0.007; C 1.481 0.395 -1.729; H 1.111 -0.040 -2.649; H -0.169 0.891 -1.409; H 1.736 1.445 -1.796; C -0.959 -1.702 -0.220; H -2.004 -1.538 0.052; H -0.570 -2.421 0.506; C -0.864 -2.264 -1.635; H -1.409 -3.207 -1.737; H -1.277 -1.572 -2.373; H 0.170 -2.468 -1.929; C -1.692 0.567 2.216; H -2.756 0.406 2.307; C -1.088 1.550 1.441; H -1.581 2.328 0.877; C 0.339 1.358 1.515; H 1.084 2.083 1.216; C 0.553 0.245 2.397; H 1.519 -0.153 2.673; C -0.686 -0.229 2.803; H -0.853 -1.103 3.415"}}, "forward_rate_at_300_°C": {"log10_per_s_in_100_Pa_of_N2": {"ωB97M-V": -2.2, "PBE0-D3(BJ)": -1.5, "r²SCAN-D4": -0.4, "ωB97M(2)": -2.5, "CCSD(T)": -2.2}, "in_ωB97M-V": {"at_high_pressure": {"log10_per_s": -2.2, "Arrhenius_energy_kJ_per_mol": 167, "log10_of_the_prefactor_per_s": 13.0}, "log10_of_the_share_of_10_Pa_of_this_reactant_that_this_step_alone_would_split_at_equilibrium": 0.0}}}, {"reaction": "Al(C2H5)2Cp → Al(C2H5)Cp + C2H5", "how": "a ligand leaves the metal", "products_less_the_molecule": {"enthalpy_at_298_K_kJ_per_mol": {"ωB97M-V": 309.1, "PBE0-D3(BJ)": 284.2, "r²SCAN-D4": 270.3, "ωB97M(2)": 306.0, "CCSD(T)": 300.3}, "agreement": "They agree on its sign, and span 39 kJ/mol, or 13% of ωB97M-V's.", "the_same_in_plane_waves": {"rev-vdW-DF2": 277.0, "r²SCAN+rVV10": 270.6, "optB88-vdW": 277.0, "RPBE": 240.3}, "PBE0-D3(BJ)_entropy_at_298_K_and_1_bar_J_per_mol_K": 193}, "ceiling_on_the_forward_rate_at_300_°C": {"log10_per_s_in_100_Pa_of_N2": {"ωB97M-V": -8.1, "PBE0-D3(BJ)": -5.8, "r²SCAN-D4": -4.5, "ωB97M(2)": -7.8, "CCSD(T)": -7.3}, "in_ωB97M-V": {"at_high_pressure": {"log10_per_s": -8.1, "Arrhenius_energy_kJ_per_mol": 308, "log10_of_the_prefactor_per_s": 20.0}, "log10_of_the_share_of_10_Pa_of_this_reactant_that_this_step_alone_would_split_at_equilibrium": -7.0}}}, {"reaction": "Al(C2H5)2Cp → Al(C2H5)2 + Cp", "how": "a ligand leaves the metal", "products_less_the_molecule": {"enthalpy_at_298_K_kJ_per_mol": {"ωB97M-V": 352.5, "PBE0-D3(BJ)": 330.5, "r²SCAN-D4": 322.7, "ωB97M(2)": 347.9, "CCSD(T)": 338.6}, "agreement": "They agree on its sign, and span 30 kJ/mol, or 8% of ωB97M-V's.", "the_same_in_plane_waves": {"rev-vdW-DF2": 314.8, "r²SCAN+rVV10": 325.4, "optB88-vdW": 310.5, "RPBE": 267.1}, "PBE0-D3(BJ)_entropy_at_298_K_and_1_bar_J_per_mol_K": 199}, "ceiling_on_the_forward_rate_at_300_°C": {"log10_per_s_in_100_Pa_of_N2": {"ωB97M-V": -11.9, "PBE0-D3(BJ)": -9.9, "r²SCAN-D4": -9.2, "ωB97M(2)": -11.5, "CCSD(T)": -10.7}, "in_ωB97M-V": {"at_high_pressure": {"log10_per_s": -11.9, "Arrhenius_energy_kJ_per_mol": 350, "log10_of_the_prefactor_per_s": 20.0}, "log10_of_the_share_of_10_Pa_of_this_reactant_that_this_step_alone_would_split_at_equilibrium": -8.8}}}, {"reaction": "Al(C2H5)2Cp → Al(C2H5)(CH2)Cp + CH3", "how": "a covalent bond breaks", "products_less_the_molecule": {"enthalpy_at_298_K_kJ_per_mol": {"ωB97M-V": 347.7, "PBE0-D3(BJ)": 339.7, "r²SCAN-D4": 312.0, "ωB97M(2)": 350.8, "CCSD(T)": 340.0}, "agreement": "They agree on its sign, and span 39 kJ/mol, or 11% of ωB97M-V's.", "the_same_in_plane_waves": {"rev-vdW-DF2": 342.2, "r²SCAN+rVV10": 313.4, "optB88-vdW": 333.3, "RPBE": 306.6}, "PBE0-D3(BJ)_entropy_at_298_K_and_1_bar_J_per_mol_K": 170}, "ceiling_on_the_forward_rate_at_300_°C": {"log10_per_s_in_100_Pa_of_N2": {"ωB97M-V": -12.5, "PBE0-D3(BJ)": -11.8, "r²SCAN-D4": -9.3, "ωB97M(2)": -12.8, "CCSD(T)": -11.8}, "in_ωB97M-V": {"at_high_pressure": {"log10_per_s": -12.5, "Arrhenius_energy_kJ_per_mol": 351, "log10_of_the_prefactor_per_s": 19.5}, "log10_of_the_share_of_10_Pa_of_this_reactant_that_this_step_alone_would_split_at_equilibrium": -9.3}}}, {"reaction": "Al(C2H5)2Cp → AlCp + CH3CH2CH2CH3", "how": "an elimination", "products_less_the_molecule": {"enthalpy_at_298_K_kJ_per_mol": {"ωB97M-V": 15.2, "PBE0-D3(BJ)": 19.7, "r²SCAN-D4": 33.2, "ωB97M(2)": 7.7, "CCSD(T)": 13.1}, "agreement": "They agree on its sign, and span 25 kJ/mol, or 168% of ωB97M-V's.", "the_same_in_plane_waves": {"rev-vdW-DF2": 5.0, "r²SCAN+rVV10": 32.8, "optB88-vdW": 11.4, "RPBE": -16.5}, "PBE0-D3(BJ)_entropy_at_298_K_and_1_bar_J_per_mol_K": 127}, "saddle": "In 24 tries the learned potential found no saddle that joins these, which doesn't show that there is none. It has no rate."}], "these_channels_together": {"conditions": "10 Pa of the vapour in 100 Pa of N2. In ωB97M-V at 300 °C the fastest is Al(C2H5)2Cp → AlH(C2H5)Cp + C2H4, which has the rate of its saddle. It's for single molecules, with no oligomer counted.", "fastest_of_them_at_300_°C": "the same in every method", "log10_of_the_forward_rate_per_s": {"100 °C": {"ωB97M-V": -10.4, "PBE0-D3(BJ)": -9.3, "r²SCAN-D4": -7.6, "ωB97M(2)": -10.8, "CCSD(T)": -10.3}, "200 °C": {"ωB97M-V": -5.5, "PBE0-D3(BJ)": -4.6, "r²SCAN-D4": -3.2, "ωB97M(2)": -5.8, "CCSD(T)": -5.4}, "300 °C": {"ωB97M-V": -2.2, "PBE0-D3(BJ)": -1.5, "r²SCAN-D4": -0.4, "ωB97M(2)": -2.5, "CCSD(T)": -2.2}, "400 °C": {"ωB97M-V": 0.0, "PBE0-D3(BJ)": 0.6, "r²SCAN-D4": 1.6, "ωB97M(2)": -0.2, "CCSD(T)": 0.0}}, "spread_across_methods_in_powers_of_ten": {"100 °C": 3.2, "200 °C": 2.5, "300 °C": 2.1, "400 °C": 1.8}, "°C_at_which_the_forward_rate_reaches_0.01_per_s": {"ωB97M-V": 310, "PBE0-D3(BJ)": 280, "r²SCAN-D4": 240, "ωB97M(2)": 320, "CCSD(T)": 310}, "°C_at_which_Al(C2H5)2Cp → AlH(C2H5)Cp + C2H4_alone_would_split_1%_of_10_Pa_of_its_reactant_at_equilibrium": {"ωB97M-V": 115, "PBE0-D3(BJ)": 155, "r²SCAN-D4": 130, "ωB97M(2)": 115, "CCSD(T)": 100}}, "species": [{"species": "Al(C2H5)2Cp", "spin_in_ωB97M-V": "singlet", "in_PBE0-D3(BJ)": {"ligands": [{"ligand": "C2H5", "count": 2, "distances_Å": {"Al–C": [1.981]}, "summed_bond_order": 0.79, "intrinsic_charge_e": -0.38}, {"ligand": "Cp", "count": 1, "distances_Å": {"Al–C": [2.276, 2.278, 2.296, 2.311, 2.32]}, "summed_bond_order": 1.02, "intrinsic_charge_e": -0.36}], "centre's_charge_e": {"intrinsic": 1.11, "Bader": 2.31}, "dipole_moment_D": 0.74, "highest_filled_level_eV": -6.02, "orbital_gap_eV": 5.67, "zero_point_energy_kJ_per_mol": 560.2, "entropy_at_298_K_J_per_mol_K": 462, "atoms_Å": "Al 0.000 0.000 0.000; C 1.559 0.047 1.222; H 1.540 1.063 1.641; H 1.279 -0.592 2.070; C 2.969 -0.294 0.764; H 3.045 -1.332 0.431; H 3.287 0.333 -0.073; H 3.709 -0.162 1.559; C -1.542 0.658 1.055; H -1.445 0.183 2.039; H -1.310 1.716 1.246; C -2.974 0.533 0.557; H -3.269 -0.513 0.441; H -3.696 0.994 1.238; H -3.108 1.009 -0.418; C -0.774 0.420 -2.137; H -1.419 1.263 -2.327; C -1.188 -0.874 -1.791; H -2.207 -1.198 -1.657; C -0.028 -1.659 -1.558; H -0.013 -2.701 -1.278; C 1.102 -0.854 -1.825; H 2.131 -1.154 -1.717; C 0.648 0.442 -2.138; H 1.270 1.294 -2.368"}}, {"species": "Al(C2H5)Cp", "spin_in_ωB97M-V": "doublet", "in_PBE0-D3(BJ)": {"ligands": [{"ligand": "C2H5", "count": 1, "distances_Å": {"Al–C": [2.016]}, "summed_bond_order": 0.82, "intrinsic_charge_e": -0.34}, {"ligand": "Cp", "count": 1, "distances_Å": {"Al–C": [2.245, 2.259, 2.316, 2.369, 2.429]}, "summed_bond_order": 1.12, "intrinsic_charge_e": -0.34}], "centre's_charge_e": {"intrinsic": 0.68, "Bader": 1.51}, "atoms_Å": "Al 0.000 0.000 0.000; C -1.452 -0.182 -1.387; H -1.594 0.829 -1.790; H -2.372 -0.422 -0.845; C -1.202 -1.184 -2.506; H -2.031 -1.221 -3.219; H -1.068 -2.197 -2.118; H -0.302 -0.939 -3.076; C 1.822 -1.049 -0.826; H 1.685 -1.952 -1.401; C 1.789 0.269 -1.329; H 1.602 0.554 -2.352; C 1.994 1.153 -0.242; H 2.015 2.231 -0.301; C 2.217 0.377 0.919; H 2.356 0.762 1.917; C 2.083 -0.975 0.568; H 2.152 -1.817 1.240"}}, {"species": "C2H5", "spin_in_ωB97M-V": "doublet", "in_PBE0-D3(BJ)": {"bond_lengths_Å": {"C–H": [1.08, 1.09, 1.1], "C–C": [1.48]}, "atoms_Å": "C 0.000 0.000 0.000; H -0.534 0.409 0.847; H -0.582 -0.301 -0.861; C 1.445 -0.302 0.085; H 1.968 0.394 0.744; H 1.925 -0.270 -0.895; H 1.629 -1.309 0.488"}}, {"species": "Al(C2H5)2", "spin_in_ωB97M-V": "doublet", "in_PBE0-D3(BJ)": {"ligands": [{"ligand": "C2H5", "count": 2, "distances_Å": {"Al–C": [1.984]}, "summed_bond_order": 0.85, "intrinsic_charge_e": -0.35}], "centre's_charge_e": {"intrinsic": 0.71, "Bader": 1.47}, "atoms_Å": "Al 0.000 0.000 0.000; C -1.220 0.244 1.545; H -0.840 -0.403 2.347; H -2.203 -0.171 1.297; C -1.346 1.685 2.040; H -0.376 2.104 2.318; H -1.764 2.341 1.272; H -1.996 1.764 2.917; C 1.224 1.495 -0.439; H 1.787 1.693 0.484; H 0.583 2.378 -0.569; C 2.173 1.340 -1.622; H 2.839 0.484 -1.492; H 2.802 2.222 -1.766; H 1.628 1.175 -2.554"}}, {"species": "Cp", "spin_in_ωB97M-V": "doublet", "in_PBE0-D3(BJ)": {"bond_lengths_Å": {"C–H": [1.08], "C–C": [1.36, 1.37, 1.42, 1.44, 1.47]}, "atoms_Å": "C 0.000 0.000 0.000; H 0.212 0.166 -1.048; C 0.111 0.969 1.029; H 0.420 1.994 0.902; C -0.247 0.355 2.200; H -0.275 0.806 3.182; C -0.596 -1.044 1.906; H -0.916 -1.769 2.640; C -0.442 -1.245 0.572; H -0.614 -2.160 0.027"}}, {"species": "Al(C2H5)(CH2)Cp", "spin_in_ωB97M-V": "doublet", "in_PBE0-D3(BJ)": {"ligands": [{"ligand": "CH2", "count": 1, "distances_Å": {"Al–C": [1.945]}, "summed_bond_order": 0.88, "intrinsic_charge_e": -0.38}, {"ligand": "C2H5", "count": 1, "distances_Å": {"Al–C": [1.973]}, "summed_bond_order": 0.8, "intrinsic_charge_e": -0.37}, {"ligand": "Cp", "count": 1, "distances_Å": {"Al–C": [2.252, 2.261, 2.264, 2.343, 2.35]}, "summed_bond_order": 0.99, "intrinsic_charge_e": -0.36}], "centre's_charge_e": {"intrinsic": 1.11, "Bader": 2.33}, "atoms_Å": "Al 0.000 0.000 0.000; C 0.382 1.316 -1.381; H 1.220 2.012 -1.388; H -0.244 1.439 -2.265; C -1.586 -1.039 -0.546; H -2.274 -0.297 -0.971; H -1.249 -1.621 -1.415; C -2.329 -1.944 0.424; H -1.672 -2.702 0.858; H -3.157 -2.476 -0.054; H -2.753 -1.379 1.258; C 0.059 -0.624 2.265; H -0.840 -0.902 2.792; C 0.540 0.699 2.085; H 0.108 1.596 2.502; C 1.720 0.630 1.310; H 2.309 1.470 0.978; C 1.923 -0.719 0.948; H 2.729 -1.097 0.339; C 0.903 -1.493 1.563; H 0.773 -2.559 1.461"}}, {"species": "CH3", "spin_in_ωB97M-V": "doublet", "in_PBE0-D3(BJ)": {"bond_lengths_Å": {"C–H": [1.08]}, "atoms_Å": "C 0.000 0.000 0.000; H 0.208 0.568 0.894; H -0.318 -1.029 0.076; H 0.110 0.460 -0.970"}}, {"species": "AlH(C2H5)Cp", "spin_in_ωB97M-V": "singlet", "in_PBE0-D3(BJ)": {"ligands": [{"ligand": "C2H5", "count": 1, "distances_Å": {"Al–C": [1.97]}, "summed_bond_order": 0.81, "intrinsic_charge_e": -0.37}, {"ligand": "Cp", "count": 1, "distances_Å": {"Al–C": [2.261, 2.267, 2.276, 2.309, 2.315]}, "summed_bond_order": 1.03, "intrinsic_charge_e": -0.35}, {"ligand": "H", "count": 1, "distances_Å": {"Al–H": [1.599]}, "summed_bond_order": 0.86, "intrinsic_charge_e": -0.26}], "centre's_charge_e": {"intrinsic": 0.99, "Bader": 2.29}, "atoms_Å": "Al 0.000 0.000 0.000; C -0.908 -1.740 0.168; H -0.439 -2.213 1.042; H -1.919 -1.484 0.516; C -0.985 -2.724 -0.989; H -1.565 -3.617 -0.740; H -1.451 -2.277 -1.871; H 0.008 -3.064 -1.294; C 0.943 -0.256 -2.099; H 1.150 -1.240 -2.489; C -0.257 0.453 -2.250; H -1.129 0.117 -2.788; C -0.143 1.672 -1.525; H -0.901 2.435 -1.444; C 1.145 1.720 -0.956; H 1.518 2.492 -0.302; C 1.803 0.509 -1.266; H 2.802 0.233 -0.962; H 0.063 0.705 1.434"}}, {"species": "C2H4", "spin_in_ωB97M-V": "singlet", "in_PBE0-D3(BJ)": {"bond_lengths_Å": {"C–H": [1.08], "C–C": [1.32]}, "atoms_Å": "C 0.000 0.000 0.000; H 0.339 -0.491 0.905; H 0.673 0.726 -0.442; C -1.177 -0.274 -0.539; H -1.516 0.216 -1.444; H -1.849 -1.000 -0.097"}}, {"species": "AlCp", "spin_in_ωB97M-V": "singlet", "in_PBE0-D3(BJ)": {"ligands": [{"ligand": "Cp", "count": 1, "distances_Å": {"Al–C": [2.342, 2.342, 2.342, 2.343, 2.343]}, "summed_bond_order": 1.25, "intrinsic_charge_e": -0.29}], "centre's_charge_e": {"intrinsic": 0.29, "Bader": 0.79}, "atoms_Å": "Al 0.000 0.000 0.000; C 0.377 0.724 -2.195; H -0.031 0.168 -3.026; C -0.265 1.775 -1.506; H -1.249 2.164 -1.717; C 0.598 2.214 -0.479; H 0.390 2.998 0.232; C 1.773 1.434 -0.534; H 2.621 1.518 0.128; C 1.637 0.513 -1.595; H 2.361 -0.231 -1.885"}}, {"species": "CH3CH2CH2CH3", "spin_in_ωB97M-V": "singlet", "in_PBE0-D3(BJ)": {"bond_lengths_Å": {"C–H": [1.09, 1.1], "C–C": [1.52]}, "atoms_Å": "C 0.000 0.000 0.000; H -0.063 -0.921 0.585; H -0.986 0.469 0.013; H 0.693 0.669 0.517; C 0.469 -0.283 -1.416; H -0.256 -0.929 -1.923; H 0.494 0.649 -1.991; C 1.840 -0.938 -1.469; H 2.565 -0.292 -0.962; H 1.814 -1.870 -0.895; C 2.308 -1.221 -2.885; H 1.616 -1.890 -3.402; H 3.294 -1.690 -2.898; H 2.372 -0.300 -3.470"}}], "relaxed_again_in_plane_waves": {"method": "From the same search, relaxed in rev-vdW-DF2 with the spin held, and with vibrations by finite differences. Its entropy is harmonic, at 1 bar, with softer modes raised to 50 cm⁻¹.", "species": [{"species": "Al(C2H5)2Cp", "in_rev-vdW-DF2": {"spin": "singlet", "entropy_at_298_K_J_per_mol_K": 480, "wavenumbers_cm⁻¹_(imaginary_as_negative)": "-26 22 57 100 103 121 124 192 203 226 236 293 396 528 558 579 612 614 628 743 744 780 825 833 842 886 890 908 931 941 981 984 997 1001 1054 1058 1115 1176 1182 1214 1215 1242 1338 1352 1365 1367 1393 1401 1428 1442 1447 1448 1458 1460 2895 2923 2924 2925 2935 2966 2972 2978 2984 2993 3113 3116 3129 3130 3144"}}]}, "run_times": ["search over shapes, conformers and spins, with the learned potential OrbMol-v2 (25 atoms): 120 s on 16 vCPUs (Intel Xeon).", "rev-vdW-DF2 relaxations and vibrations in plane waves, in the DFT code (25 atoms): 2,507 s on 8 vCPUs (AMD EPYC).", "single points in four functionals in plane waves, in the DFT code, in which at least one calculation stopped for want of memory, 2 runs (25 atoms): 86 to 97 s each on 8 vCPUs (AMD EPYC).", "single points in four functionals in plane waves, in the DFT code, 2 runs (25 atoms): 88 to 99 s each on 16 vCPUs (AMD EPYC).", "PBE0-D3(BJ) relaxations and vibrations, in the DFT code, 4 runs (18 to 25 atoms): 240 to 401 s each on 8 vCPUs (AMD EPYC).", "single points in four functionals, with PBE0's charges and bond orders, in the DFT code, 5 runs (18 to 25 atoms): 68 to 186 s each on 8 vCPUs (AMD EPYC).", "survey of the ways to fall apart, with the learned potential OrbMol-v2 (25 atoms): 64 s on 16 vCPUs (Intel Xeon).", "CCSD(T) in a triple-zeta basis, and MP2 in a quadruple-zeta one, in the DFT code, 4 runs (18 to 25 atoms): 370 to 1,604 s each on 32 vCPUs (AMD EPYC).", "search over shapes, conformers and spins, with the learned potential OrbMol-v2, 10 runs (4 to 21 atoms): 13 to 160 s each on 4 vCPUs (AMD EPYC, Intel Xeon).", "CCSD(T) in a triple-zeta basis, and MP2 in a quadruple-zeta one, in the DFT code, in which at least one calculation stopped for want of memory (18 atoms): 116 s on 16 vCPUs (AMD EPYC).", "single points in four functionals in plane waves, in the DFT code, 11 runs (4 to 25 atoms): 59 to 284 s each on 8 vCPUs (AMD EPYC).", "PBE0-D3(BJ) relaxations and vibrations, in the DFT code, 7 runs (4 to 15 atoms): 8 to 181 s each on 4 vCPUs (AMD EPYC).", "single points in four functionals, with PBE0's charges and bond orders, in the DFT code, 7 runs (4 to 15 atoms): 8 to 95 s each on 4 vCPUs (AMD EPYC).", "CCSD(T) in a triple-zeta basis, and MP2 in a quadruple-zeta one, in the DFT code, 3 runs (4 to 7 atoms): 4 to 9 s each on 4 vCPUs (AMD EPYC).", "CCSD(T) in a triple-zeta basis, and MP2 in a quadruple-zeta one, in the DFT code, 4 runs (11 to 19 atoms): 16 to 267 s each on 16 vCPUs (AMD EPYC).", "CCSD(T) in a triple-zeta basis, and MP2 in a quadruple-zeta one, in the DFT code (10 atoms): 84 s on 8 vCPUs (AMD EPYC).", "search for a saddle point, with the learned potential OrbMol-v2, 6 runs (25 atoms): 286 to 832 s each on 16 vCPUs (AMD EPYC, Intel Xeon).", "PBE0-D3(BJ) saddle search and vibrations, in the DFT code (25 atoms): 161 s on 8 vCPUs (AMD EPYC)."]}